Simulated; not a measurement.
{"formula": "BaCaFeF7", "space_group": "P2/c", "property": "surface energy and band edges", "of": {"face": "(0 1 0)", "termination": "half a plane of F, with 2 F at 0.50 Å beneath it as cut"}, "method": {"name": "r²SCAN+U (U = 2.5 eV on Fe) on a slab, with HSE06 for the band edges that are marked so", "program": "dft", "known_error": "Magnets with a gap are untested, and on ten faces of other crystals ionisation energies were on average 0.8 eV too low in r²SCAN and 0.4 eV off in HSE06, and up to 1.7 and 1.1 too low. No slab in those tests had a U."}, "notes": ["The slab was started in the crystal's magnetic order, and no other was tried at the face.", "The band edges are the crystal's own, and leave out the face's states in the gap.", "The moments are sizes, for each element's outermost atoms, however deep those lie. Each is within a sphere whose radius is about 0.4 of its atom's shortest bond, so a change in that bond at the face changes the value by that alone.", "The cut leaves half of one plane on each side, and a face that ends in a whole plane can have very different values.", "The cut breaks 11.5 Ba–F (2.66 to 3.08 Å) and 7.7 Ca–F (2.24 to 2.37 Å) bonds per nm², for the two new faces together.", "With a U, the d or f electrons at a face may have several states, and no other was sought.", "The slab is bare and stoichiometric. A learned potential (PET-OMat) chose its cut and starting positions, from which r²SCAN+U relaxed it, with its middle held. A reconstruction may have been missed.", "The remaining notes are on the crystal's structure and ground state.", "In our tests on five chlorides and bromides, the gap in r²SCAN with a U was up to 1.5 eV too narrow. We have tested no fluoride, whose gap may be several eV too narrow.", "r²SCAN+U can choose the wrong magnetic order, or give one to a crystal that really has none."], "structure": {"cell": {"a": 5.428, "b": 5.435, "c": 19.715, "beta": 103.71}, "sites": [["Ba", "4g", 0.1785, 0.2398, 0.4309], ["Ca", "2e", 0, 0.6798, 0.25], ["Ca", "2f", 0.5, 0.2099, 0.25], ["Fe", "4g", 0.3244, 0.2265, 0.6193], ["F", "4g", 0.0035, 0.2846, 0.9439], ["F", "4g", 0.1496, 0.0207, 0.6777], ["F", "4g", 0.24, 0.3795, 0.3102], ["F", "4g", 0.2474, 0.4971, 0.6756], ["F", "4g", 0.3412, 0.0631, 0.0632], ["F", "4g", 0.3696, 0.1218, 0.8146], ["F", "4g", 0.4778, 0.4061, 0.5596]], "relaxed_in": "r²SCAN+U (U = 2.5 eV on Fe)", "starting_structure": "a guess, made by putting other elements into another crystal's structure, and relaxing or resizing it with learned potentials", "slab": {"atoms": 120, "thickness_A": 16.3, "surface_cell": {"a": 5.43, "b": 19.17, "gamma": 92.3}}}, "values": {"surface_energy_J_per_m2": 0.54, "ionisation_energy_eV": 8.67, "electron_affinity_eV": 4.75, "ionisation_energy_hse06_eV": 9.65, "electron_affinity_hse06_eV": 4.38, "gap_at_face_eV": 3.45, "filled_surface_states_above_valence_top_eV": 0.3, "empty_surface_states_below_conduction_bottom_eV": 0.18, "tensile_surface_stress_averaged_over_directions_N_per_m": 0.5, "outer_atoms_move_out_from_slab_middle_A": {"F": -0.1}, "moment_within_spheres_of_topmost_atoms_μB": {"Fe": 4.0}, "their_moment_within_spheres_in_the_crystal_μB": {"Fe": 4.02}}, "ground_state": {"method": "r²SCAN+U", "program": "dft", "energy_above_hull_meV_per_atom": 3, "magnetic_order": "antiferromagnetic"}, "run_times": {"this_property": ["The learned potential PET-OMat, first guess at the structure, which DFT may not use (40 atoms): 11 s on 4 vCPUs (AMD EPYC).", "The learned potential PET-OMat, screening and relaxations of candidate slabs, 5 runs: from 13 s (at most 96 atoms) to 17 min (at most 200 atoms, 8 faces) on 16 vCPUs (AMD EPYC), summing to 34 min.", "r²SCAN+U relaxation in a fixed cell, 6 runs (spin-polarised, cell with vacuum): from 36 s (40 atoms, 9 k-points, 5 steps) to 9.8 min (200 atoms, 3 k-points, 7 steps) on 16 vCPUs, summing to 20 min.", "r²SCAN+U single point, 12 runs (spin-polarised): from 25 s (40 atoms, 21 k-points) to 3.5 min (200 atoms, 3 k-points, cell with vacuum) on 16 vCPUs, summing to 16 min.", "r²SCAN+U single point with band energies, 5 runs (spin-polarised): from 15 s (40 atoms, 12 k-points, bands at 1 k-point) to 17 min (200 atoms, 3 k-points, bands at 11 k-points, cell with vacuum) on 16 vCPUs (AMD EPYC), summing to 30 min.", "HSE06 single point with band energies (40 atoms, 12 k-points, bands at 5 k-points, spin-polarised): 57 s on 32 vCPUs (AMD EPYC).", "HSE06 single point, 3 runs (spin-polarised, cell with vacuum): from 1.8 min (40 atoms, 9 k-points) to 7.2 min (120 atoms, 2 k-points) on 16 vCPUs (AMD EPYC), summing to 14 min.", "Together these used 31 vCPU-hours.", "These runs were for 3 cuts of its faces together."]}}